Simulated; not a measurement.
{"formula": "BaPbSn2Cl8", "space_group": "P-1", "property": "Mössbauer parameters", "of": {"nucleus": "119Sn"}, "method": {"name": "r²SCAN+rVV10", "program": "dft", "known_error": "In our tests its isomer shifts missed 27 measured ones by 0.12 mm/s on average, and its splittings were typically a quarter off, and too large for tin(II)."}, "notes": ["The parameters are for atoms at rest. Velocities are for the γ ray of 23.87 keV. The splitting has the sign of eQVzz, for the excited level's tabulated quadrupole moment Q of −132 mb (Stone, IAEA, INDC(NDS)-0833, 2021).", "The isomer shift is against CaSnO₃ or SnO₂, from the density at the nucleus by a straight line that is fitted to the measured shifts of 27 sites. How well it ranks similar crystals hasn't been tested.", "Spin–orbit coupling is left out, which can move the gradients at and beside Pb and Sn. In our tests it moved some heavy elements' by next to nothing, and Bi's in Bi₂Se₃ by over half.", "The remaining notes are on the crystal's structure and ground state.", "Without spin–orbit coupling, the gap in r²SCAN+rVV10 of a halide of Tl or Pb is typically about 10% too narrow.", "With spin–orbit coupling a gap in r²SCAN+rVV10 is usually too narrow, so it needn't be nearer the real one than the gap without."], "values": {"sites": {"Sn": {"isomer_shift_mm_per_s": 3.94, "quadrupole_splitting_mm_per_s": 0.83, "Vzz_1e21_V_per_m2": -9.87, "asymmetry": 0.31, "Vzz_axis": "at 44° to its shortest bond (to Cl)"}}}, "structure": {"cell": {"a": 6.007, "b": 6.846, "c": 9.255, "alpha": 90.81, "beta": 91.27, "gamma": 90.68}, "sites": [["Ba", "1a", 0, 0, 0], ["Pb", "1b", 0, 0, 0.5], ["Sn", "2i", 0.5261, 0.5069, 0.2568], ["Cl", "2i", 0.2132, 0.2, 0.2674], ["Cl", "2i", 0.2876, 0.1133, 0.7437], ["Cl", "2i", 0.2658, 0.6573, 0.4473], ["Cl", "2i", 0.265, 0.6306, 0.0517]], "relaxed_in": "r²SCAN+rVV10", "starting_structure": "a calculated one from the Alexandria database"}, "ground_state": {"method": "r²SCAN+rVV10", "program": "dft", "energy_above_hull_meV_per_atom": 77, "magnetic_order": "none"}, "notes_on_the_results": {"notes": ["By Löwdin's projections, Sn's valence shell holds 1.89 s and 1.37 p electrons, of which the p orbital along the axis of Vzz holds 0.52 electrons, and the two across it 0.43 each on average. These counts move charge from anions to cations, so they compare only between sites with like neighbours, and to about 0.03 electron. In our tests an imbalance of under 0.2 electron followed the gradient poorly. In a few test crystals an s electron was worth about +3.6 mm/s of shift, and a p electron −0.4."]}, "run_times": {"this_property": ["r²SCAN+rVV10 single point with electric field gradients (12 atoms, 96 k-points): 10 s on 16 vCPUs (Intel Xeon).", "r²SCAN+rVV10 single point (12 atoms, 96 k-points): 15 s on 16 vCPUs (Intel Xeon).", "Together these used 6.7 vCPU-minutes."]}}